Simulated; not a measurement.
{"formula": "Rb3Tb2TmTe6", "space_group": "C2/m", "property": "refractive index and optical absorption", "method": {"name": "r²SCAN+rVV10 by independent particles, moved to HSE06's gap, without excitons, local fields, phonons or spin–orbit coupling", "program": "our DFT code", "known_error": "We have no test with 4f electrons held in the core, and in our tests on 54 other crystals with direct gaps over 1.2 eV, it missed the refractive index measured below the gap by 3% on average."}, "notes": ["If p, d or f levels of Te form a band edge, spin–orbit coupling mixes them, which can brighten a weak or forbidden transition, though not one that parity forbids. The 4f electrons of Tb and Tm are held in the core, so every transition from or to them is missing, and the real crystal can absorb light below these onsets.", "Spin–orbit coupling, which is left out, may lower the onsets.", "The onsets share the error of HSE06's gap. In our tests on six semiconductors with 4f electrons in the core, HSE06's gap was narrower than the measured one, mostly an edge of absorption, by 0.35 eV on average and by up to 0.6.", "Coordinates of k are in the reciprocal axes of the conventional cell.", "The remaining notes are on the crystal's structure and ground state.", "Tb and Tm are calculated as trivalent, with their 4f electrons held in the core, so those moments and levels are left out. Their PAW files are pslibrary's, regenerated with an added f projector that was set by agreement with VASP.", "Tm's empty 4f level may really lie below the conduction band, and narrow the gap.", "The ground state leaves out spin–orbit coupling, which may narrow its gap.", "The gap in r²SCAN+rVV10 is typically 20 to 30% too narrow, by our tests."], "values": {"refractive_index_at_long_wavelengths": 2.47, "electronic_permittivity": 6.1, "refractive_index_at_589_nm": 2.75, "refractive_index_at_589_nm_by_polarisation": {"perpendicular to the ab plane": 2.57, "along b": 2.84, "along a": 2.84}, "birefringence_at_long_wavelengths": 0.151, "birefringence_at_589_nm": 0.269, "abbe_number": null, "onset_of_direct_absorption_at_1_per_μm_eV": 2.91, "onset_above_band_gap_eV": 0.96, "onset_of_direct_absorption_at_10_per_μm_eV": 2.97, "direct_absorption_at_589_nm_per_μm": 0, "efficiency_of_an_ideal_solar_cell_0.5_μm_thick_by_direct_absorption_percent": 3.6}, "structure": {"cell": {"a": 7.745, "b": 13.416, "c": 8.819, "beta": 107.02}, "sites": [["Rb", "2a", 0, 0, 0], ["Rb", "4g", 0, 0.3319, 0], ["Tb", "4h", 0, 0.1665, 0.5], ["Tm", "2d", 0, 0.5, 0.5], ["Te", "4i", 0.238, 0, 0.7018], ["Te", "8j", 0.2317, 0.3353, 0.7011]], "relaxed_in": "r²SCAN+rVV10", "starting_structure": "a calculated one from the Alexandria database"}, "ground_state": {"method": "r²SCAN+rVV10", "program": "our DFT code", "energy_above_hull_meV_per_atom": 0, "magnetic_order_without_4f_moments": "none"}, "notes_on_the_results": {"notes": ["Every transition is moved up by 0.41 eV, which makes the least direct gap 2.62 eV, as in HSE06. The band gap in HSE06 is 1.95 eV, and without phonons nothing is absorbed between the two.", "The transition across r²SCAN+rVV10's least direct gap, at a point near k = (0, 0.85, 0), is forbidden or nearly so: its Kane energy 2|p|²/m is under 0.01 eV. The first transition at that point whose mean Kane energy is 1 eV or more lies 0.48 eV higher.", "The polarisations' onsets lie close together: their spread, from where one reaches 1 per μm to where all do, is 0.03 eV.", "Up to 10 eV, the mean ε₂, smoothed by 0.1 eV, has peaks of 11 at 3.3 eV, 8.9 at 5.4 eV, 8.7 at 6.5 eV and 4.2 at 8.2 eV.", "The mean index rises by 0.3297 from 656 to 486 nm, for an Abbe number of 5.3, which doesn't count, since the crystal absorbs at or near those wavelengths.", "Sunlight (AM1.5G) offers 15.8 mA/cm² above the band gap of 1.95 eV, of which a film 500 nm thick on a mirror, with no reflection at its front, absorbs 2.5 by direct transitions. With only the radiative loss of a perfect absorber with that gap, a film's efficiency would be 3.6%. With so indirect a gap a real film also absorbs with a phonon's help, as silicon does, and could be far more efficient."]}, "run_times": {"this_property": ["Our DFT code, HSE06 single point with band energies (12 atoms, 3×3×3 k-mesh, bands at 7 k-points): 5.1 min on 16 vCPUs (Intel Xeon).", "Our DFT code, r²SCAN+rVV10 single point with independent-particle optics (12 atoms, 45 k-points, 168 bands, k·p interpolation between the k-points): 3.0 min on 4 vCPUs (Intel Xeon).", "Our DFT code, r²SCAN+rVV10 single point with independent-particle optics (12 atoms, 45 k-points, 1 k-point for the optics, 41 empty bands): 64 s on 4 vCPUs (Intel Xeon).", "Together these used 98 vCPU-minutes."]}}